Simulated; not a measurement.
{"formula": "AgIn2PSe2", "space_group": "I-4m2", "property": "point defect", "of": {"defect": "P on Se's site"}, "method": {"name": "DD-RSH-CAM supercell at one k-point, with the atoms held where r²SCAN+rVV10 left them after a search in PBEsol, and corrected for its size", "program": "VASP 6.6.1, with our DFT code for the band gap and the permittivities, and pydefect 0.10.1 for the correction", "known_error": "This sort of defect wasn't checked systematically, but donors' levels deeper than 0.1 eV were 0.4 eV from measured ones on average, and anion vacancies' 0.2 eV."}, "notes": ["Those differ slightly, which adds to the error of any difference between the runs, and can by itself fail a check.", "Only the nearest neighbours are listed, so longer bonds may be left out.", "The remaining notes are on the crystal's structure and ground state.", "r²SCAN+rVV10 puts Cu's and Ag's filled d levels too high, so such a compound's gap is typically 0.6 to 1.1 eV too narrow, and can close."], "caution": "Some of these results are doubtful; see the notes after them.", "values": {"host_band_gap_eV": 1.11, "stable_charges": [1, 0, -1], "transition_levels": [{"charges": "+1/0", "above_valence_band_eV": 0.11, "below_conduction_band_eV": 0.99}, {"charges": "0/-1", "above_valence_band_eV": 0.8, "below_conduction_band_eV": 0.3}]}, "structure": {"cell": {"a": 4.18, "c": 18.456}, "sites": [["Ag", "2a", 0, 0, 0], ["In", "4e", 0, 0, 0.3289], ["P", "2c", 0, 0.5, 0.25], ["Se", "4f", 0, 0.5, 0.5865]], "relaxed_in": "r²SCAN+rVV10", "starting_structure": "a calculated one, made by putting other elements into a structure from the Materials Project or the Crystallography Open Database and relaxing it with the learned potential PET-OMat"}, "ground_state": {"method": "r²SCAN+rVV10", "program": "our DFT code", "energy_above_hull_meV_per_atom": 16, "magnetic_order": "none"}, "notes_on_the_results": {"notes": ["Charges from +1 to −1 were calculated, in a supercell of 54 atoms whose images lie 12.5 Å apart. There, at one mean-value k-point, away from Γ, VASP relaxed ten defect structures with PBEsol, and then, with r²SCAN+rVV10, the best at each charge that the defect held. A relaxation stops, often at its first step in the second functional, once it is predicted to gain under 4 meV more in the first or 8 meV in the second, and that gain is counted. One that runs out of steps may have up to 50 meV left. The size correction (after Kumagai and Oba) uses a static permittivity of 10.1 to 11.3 by axis, from our DFT code's perturbation theory with r²SCAN. That functional gives this crystal a direct gap of only 0.37 eV, so the permittivity is a rough one, from a coarse k-mesh that avoids the points of high symmetry.", "VASP then ran DD-RSH-CAM on three of the defect's structures and on the perfect cell, with the atoms held. Those are the states that were stable in r²SCAN or might become so, and the hybrid hasn't tested any other charge. The valence-band top is the perfect cell's highest level, moved by r²SCAN's step from its k-point to the true top, and the gap of 1.1 eV is DD-RSH-CAM's by our DFT code. DD-RSH-CAM's share of exact exchange falls from 100% at short range to 11% at long range, which is the inverse of the crystal's electronic permittivity, and is half way between at 0.4 Å.", "As the Fermi level rises through the gap, the defect's charge goes from +1 to 0, then −1. (+1/0) lies 0.11 eV above the valence-band top and 0.99 eV below the conduction-band bottom. (0/−1) lies 0.80 eV above the valence-band top and 0.30 eV below the conduction-band bottom.", "Counting from the valence-band top, the study from r²SCAN+rVV10's energies, in HSE06's gap of 0.9 eV, has (0/−1) at 0.67 eV. That puts (0/−1) 0.18 eV below HSE06's conduction-band bottom.", "At a charge of −1, it has 2 Ag at 2.38 to 2.44 Å and 2 In at 2.48 Å, where Se had 2 In at 2.61 Å and 2 Ag at 2.63 Å. At a charge of 0, with one unpaired electron and 37% of the atoms' spin on one P, it has 2 Ag at 2.39 to 2.47 Å and 2 In at 2.52 Å, where Se had 2 In at 2.61 Å and 2 Ag at 2.63 Å. At a charge of +1, it has 1 Se at 2.37 Å, 1 Ag at 2.49 Å and 2 In at 2.61 Å, where Se had 2 In at 2.61 Å and 2 Ag at 2.63 Å (of which 1 Ag is now 4.08 Å away), and lies 1.1 Å off the site, and one Ag atom has moved 0.9 Å off its site.", "The level (+1/0) lies so near the valence-band top that the charge +1 may not be stable."]}, "run_times": {"this_property": ["Our DFT code, r²SCAN DFPT permittivity and Born charges with their ground state (6 atoms, 243 k-points, further k-points of its own for the field's response): 28 s on 16 vCPUs (AMD EPYC).", "Our DFT code, RPA@r²SCAN dielectric matrix at one q-point with its ground state (6 atoms, 9 k-points, 673 empty bands, 150 eV screening cutoff): 22 s on 16 vCPUs (AMD EPYC).", "Our DFT code, DD-RSH-CAM single point (6 atoms, 147 k-points): 56 s on 16 vCPUs (AMD EPYC).", "Our DFT code, r²SCAN single point, 2 runs (6 atoms): 8 s (64 k-points) and 12 s (243 k-points) on 4 vCPUs (AMD EPYC).", "Our DFT code, r²SCAN single point with band energies, 4 runs (6 atoms): from 8 s (147 k-points, bands at 4 k-points) to 20 s (144 k-points, bands at 92 k-points) on 4 vCPUs (AMD EPYC), summing to 49 s.", "Our DFT code, HSE06 single point, 2 runs (6 atoms, 147 k-points): 35 to 42 s each on 16 vCPUs (AMD EPYC).", "Our DFT code, r²SCAN DFPT permittivity and Born charges with their ground state (6 atoms, 64 k-points): 3.1 min on 4 vCPUs (AMD EPYC).", "Our DFT code, r²SCAN DFPT Γ-point phonons with their ground state (6 atoms, 64 k-points): 12 min on 4 vCPUs (AMD EPYC).", "pydefect, finite-size charge corrections, 17 runs: 2 to 3 s each on 4 vCPUs (AMD EPYC), summing to 40 s.", "Its runs, timed or not, include those on the perfect crystal, and the semilocal search for the defect's structures."]}}